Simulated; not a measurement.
{"formula": "La2PtCu4Ge3", "space_group": "P-4m2", "property": "optical response and colour of a metal", "method": {"name": "r²SCAN", "program": "dft", "known_error": "In our tests on 21 metals, its reflectance near 633 nm missed the measured one by 4 percentage points in the median, but by 19 to 28 in copper, TiN and AuAl₂, and in an earlier test by 38 in VN."}, "notes": ["The spectrum is that of independent particles, without local fields or spin–orbit coupling. The free electrons' damping isn't calculated, but taken as 0.1 eV. The transitions between bands are smeared by 0.1 eV, and their lifetimes, which would smooth peaks and dips, are left out.", "A reflectance is a flat surface's at normal incidence, and the colour is that of its mirror reflection in daylight. They and ε are means over polarisations. The film is free-standing and has that mean ε, and the sunlight is AM1.5G. The sphere is far smaller than the wavelength, and a value for a range is a mean over photon energy.", "r²SCAN puts the filled d bands of Cu too high, so any transitions from them begin too low, in a true metal by some tenths of an eV. r²SCAN misplaces the f levels of La, so the transitions from or to them are unreliable.", "The lowest plasmon is taken as the first energy at which ε₁ rises through zero with an ε₂ under 2, or under 5 if that zero is sharp. The strongest peak of energy loss can lie far higher. Over 8 eV ε₁ often grazes zero, so the plasmon can be many eV wide, and another zero could have counted. Its energy hasn't been tested against measurement."], "values": {"unscreened_plasma_energy_of_free_electrons_eV": 4.1, "least_unscreened_plasma_energy_over_polarisations_eV": 3.11, "polarisation_of_plasmon_and_onset": "across c", "lowest_plasmon_eV": 14.15, "interband_onset_eV": null, "reflectance_percent": {"450 nm": 46, "550 nm": 51, "633 nm": 56, "650 nm": 58}, "permittivity_at_633_nm": {"ε1": -4.4, "ε2": 17}, "interband_ε2": {"0.5 eV": 49, "0.75 eV": 44, "1 eV": 35, "1.25 eV": 29, "1.5 eV": 23, "2 eV": 16, "3 eV": 10, "5 eV": 8.0}, "plasmonic_quality_−ε1/ε2_at_633_nm": 0.27, "colour_CIELAB": {"L*": 77, "a*": 2, "b*": 6, "C*": 7}, "sunlight_absorbed_by_an_opaque_piece_percent": 42, "daylight_through_a_10_nm_film_percent": 30, "width_of_hyperbolic_range_eV": 0.0, "absorption_of_a_small_sphere_in_water_um2_per_um3": {"400 to 700 nm": 20, "700 to 1350 nm": 5.3}, "mean_interband_ε2_from_800_to_2500_nm": 36}, "structure": {"cell": {"a": 4.261, "c": 9.961}, "sites": [["La", "2g", 0, 0.5, 0.2503], ["Pt", "1a", 0, 0, 0], ["Cu", "1c", 0.5, 0.5, 0.5], ["Cu", "1d", 0, 0, 0.5], ["Cu", "2g", 0, 0.5, 0.867], ["Ge", "1b", 0.5, 0.5, 0], ["Ge", "2g", 0, 0.5, 0.6265]], "relaxed_in": "r²SCAN", "starting_structure": "a calculated one from the Alexandria database"}, "ground_state": {"method": "r²SCAN", "program": "dft", "energy_above_hull_meV_per_atom": 84, "magnetic_order": "none"}, "notes_on_the_results": {"notes": ["The free electrons' plasma energy is 4.10 eV (4.5 across c and 3.1 along c). The plasmon is given for light polarised across c, where the crystal conducts best. That polarisation's ε₁ first rises through zero at 3.29 eV, but with an ε₂ of 9.5 that is too damped to count as a plasmon. The lowest zero that is sharp, or has little loss, is the plasmon at 14.15 eV.", "For light polarised across c, the ε₂ of the transitions between bands is already over 1 at 0.3 eV, the lowest energy that is looked at, so no onset is given. A clear window, in which it stays under 1 just above the plasmon, is looked for only where the plasmon lies under 5 eV.", "At 633 nm, depending on the polarisation, it reflects 58% across c and 53% along c, a contrast of 6 points by the unrounded values.", "The absorption of a small sphere of it in water has no strong, clear peak between 0.5 and 5 eV, but rises to 62 μm² per μm³ by 5 eV. The sphere's plasmon needs ε₁ near −3.5 and a small ε₂.", "From 2.35 eV to 3.28 eV, ε₁ is negative for one polarisation and positive for another, and that is the widest of several such stretches. But to count as hyperbolic it has to be larger in size than ε₂ in both, and no such range is 0.05 eV wide. Within that stretch it comes nearest at 2.96 eV, where ε is −2.0 + 11i across c and 3.0 + 9.3i along c."]}, "run_times": {"this_property": ["r²SCAN single point with independent-particle optics (10 atoms, 294 k-points, 147-point k-mesh for the optics, 164 bands, k·p interpolation between the k-points): 1.9 min on 4 vCPUs (Intel Xeon)."]}}